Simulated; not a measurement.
{"formula": "TaNbVRh", "space_group": "P4mm", "property": "relaxed structure and formation energy", "method": {"name": "r²SCAN", "program": "dft", "known_error": "On magnetic metals in our tests, it missed measured formation enthalpies by 0.08 eV per atom and volumes by 2% on average. Its competing phases and elements may have used any of our builds. Put on one zero, their energies agreed within 0.13 meV per atom in nine of ten, but about one magnetic run in fifty ended in another state."}, "notes": ["A learned potential took the relaxation's first steps, and DFT finished it. No distortion of lower symmetry was looked for, except any that an order of spins or orbitals brings, so the crystal may be unstable against one.", "The values with spin–orbit coupling rest on a further run, with no atom moved and the spins started along c. All the others leave it out.", "The hull is built from a list of measured and predicted phases of these elements, in the same method. Most of those were relaxed by a learned potential and then loosely by DFT, which in a few left the potential's cell as it was.", "In our tests the cohesive energies of 22 transition metals missed by 0.4 eV per atom on average, and a compound carries its elements' errors in proportion.", "The states at the Fermi level are averaged over about 0.1 eV.", "Our list of phases has no other structure of this formula, so none was compared."], "caution": "Some of these results are doubtful; see the notes after them.", "structure": {"cell": {"a": 3.153, "c": 6.317}, "sites": [["Ta", "1a", 0, 0, 0], ["Nb", "1a", 0, 0, 0.4834], ["V", "1b", 0.5, 0.5, 0.2431], ["Rh", "1b", 0.5, 0.5, 0.7466]], "relaxed_in": "r²SCAN", "before_relaxation": {"source": "a calculated one from the Alexandria database", "space_group": "P4mm", "cell": {"a": 3.175, "c": 6.346}, "sites": [["Ta", "1a", 0, 0, 0], ["Nb", "1a", 0, 0, 0.4807], ["V", "1b", 0.5, 0.5, 0.2419], ["Rh", "1b", 0.5, 0.5, 0.7466]]}}, "values": {"formation_energy_eV_per_atom": -0.297, "energy_above_hull_meV_per_atom": 53, "cohesive_energy_eV_per_atom": 6.42, "band_gap_eV": 0.0, "states_at_fermi_level_per_eV_per_atom": 0.7, "unenhanced_sommerfeld_coefficient_mJ_per_K2_per_mol_of_atoms": 1.66, "density_g_per_cm3": 11.31, "volume_Å3_per_atom": 15.7, "magnetic_order": "ferromagnetic", "kind_of_order_is_decided_in_this_method": false, "net_moment_μB_per_formula_unit": 0.31, "formation_energy_with_spin_orbit_eV_per_atom": -0.3, "band_gap_with_spin_orbit_eV": 0.0, "states_at_fermi_level_with_spin_orbit_per_eV_per_atom": 0.71, "dimensions_of_bonding": 3, "is_polar": true, "nearest_neighbours_Å": {"Nb–V": 2.7, "Ta–V": 2.71, "Ta–Rh": 2.74}, "neighbours": {"Ta": "4 V at 2.71 Å, 4 Rh at 2.74 Å, 2 Nb at 3.05 and 3.26 Å and 4 Ta at 3.15 Å", "Nb": "4 V at 2.70 Å, 4 Rh at 2.78 Å, 2 Ta at 3.05 and 3.26 Å and 4 Nb at 3.15 Å", "V": "4 Nb at 2.70 Å, 4 Ta at 2.71 Å, 2 Rh at 3.14 and 3.18 Å and 4 V at 3.15 Å", "Rh": "4 Ta at 2.74 Å, 4 Nb at 2.78 Å, 2 V at 3.14 and 3.18 Å and 4 Rh at 3.15 Å"}, "lowest_mixture_of_other_formulas": [{"formula": "Ta2V3Rh", "space_group": "P6_3/mmc", "share_of_atoms": 0.5, "formation_energy_eV_per_atom": -0.314, "structure_is_by_analogy": true}, {"formula": "TaNb5Rh2", "space_group": "P-4m2", "share_of_atoms": 0.4, "formation_energy_eV_per_atom": -0.324, "structure_is_from": "OQMD"}, {"formula": "TaRh2", "space_group": "I4_1/amd", "share_of_atoms": 0.1, "formation_energy_eV_per_atom": -0.633, "structure_is_from": "our own calculations"}], "energy_above_that_mixture_meV_per_atom": 53}, "notes_on_the_results": {"notes": ["The formation energy is relative to bcc Ta, bcc Nb, bcc V and fcc Rh.", "The magnetic order is undecided, since the lowest states are too close to rank with confidence. DFT often gives a metal weak moments that the real one lacks, so this one's may not be real."]}, "run_times": {"relaxation_and_ground_state": ["The learned potential PET-OMat, first guess at the structure, which DFT may not use (4 atoms): 7 s on 4 vCPUs (Intel Xeon).", "r²SCAN single point, 7 runs: from 6 s (4 atoms, 486 k-points, light settings) to 25 s (8 atoms, 256 k-points, spin-polarised, light settings) on 4 vCPUs (AMD EPYC), summing to 80 s.", "r²SCAN relaxation (4 atoms, 576 k-points, 6 steps): 18 s on 4 vCPUs (AMD EPYC).", "r²SCAN relaxation, 4 runs (4 atoms, 3,388 k-points): from 9 s (6 steps) to 26 s (spin-polarised, 5 steps) on 16 vCPUs (AMD EPYC), summing to 66 s.", "r²SCAN single point, 5 runs (8 atoms, spin-polarised, light settings): from 29 s (243 k-points) to 2.1 min (256 k-points) on 4 vCPUs (AMD EPYC), summing to 6.3 min.", "r²SCAN single point, 2 runs (16 atoms, 128 k-points, spin-polarised, light settings): 48 to 73 s each on 16 vCPUs (AMD EPYC).", "r²SCAN single point with band energies (4 atoms, 3,388 k-points, bands at 306 k-points, spin-polarised): 19 s on 16 vCPUs (AMD EPYC).", "r²SCAN single point with density of states (4 atoms, 2,250 k-points, spin-polarised): 33 s on 4 vCPUs (AMD EPYC).", "r²SCAN+SOC single point with density of states (4 atoms, 2,250 k-points): 28 s on 16 vCPUs (AMD EPYC).", "Together these used 97 vCPU-minutes."]}}